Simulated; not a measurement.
{"material": "amorphous Al₅₈B₄₂ oxynitride with 24% N", "family": "silicate glasses and oxynitrides", "design": {"base": "B", "second": "Al", "second_percent": 58, "third": null, "third_percent": 0, "fourth": null, "fourth_percent": 0, "nitrogen": 24}, "nominal_atomic_percent": {"Al": 24.79, "B": 17.95, "N": 13.74, "O": 43.51}, "method": "One cell of this glass, which learned potentials quenched from the melt and DFT then relaxed. One cell's values scatter about the glass's. Springs kept the hot anions from pairing. So fast a quench leaves more disorder than a real glass has, and the composition may really crystallise or unmix. VASP then calculated the cells in r²SCAN+rVV10 at one k-point, without spin. A cell counts as relaxed if no force is over 0.15 eV/Å. A learned potential proposes how the ions follow a strain or a field, and directions in which it slides are pinned. That can leave one cell's modulus a fifth too high. The moduli are Voigt's averages, an upper bound. Neighbours are counted within 1.32 times the cation's usual distance to its three nearest anions, and their means are over the cations. The mean bond length averages each kind of bond's median. The formation energy is from the elements' crystals and molecules, whose runs had their own cutoff and k-meshes, with no correction. The electrons' responses are plain r²SCAN's. The spectrum is of independent electrons on a finer mesh, with the empty bands raised by HSE06's shift. Tauc's line is fitted where α is 30,000 to 200,000 per cm, and no gap is given where it ends well below the cells' lowest transitions. The index is at 633 nm, from ε∞ in a finite field, with that spectrum's dispersion.", "check_against_measurements": {"summary": "Against measurements on dense films and bulk glasses of oxides and oxynitrides, this method's mean error, and its root-mean-square error in a change, were: density 1% low and 5% (45 cases); Young's modulus 18% low and 21% (29 cases); index 1% high and 3% (34 cases); dielectric constant κ 3% low and 37% (76 cases); Tauc gap 13% low and 23% (31 cases, and 1 with no value). Over amorphous materials of all sorts, they were 1% high and 2% for 50 bond lengths, and 1% high and 13% for 53 coordination numbers. No formation energy or thermal conductivity was compared.", "properties": {"density": {"bar": "met", "least_change_taken_as_resolved": "12%"}, "Young's modulus": {"bar": "missed, with an error in a change of 21% (23% among films), against a bar of 11% and 64% for predicting no change", "least_change_taken_as_resolved": "26%"}, "refractive index": {"bar": "missed, with an error in a change of 4.1% among films, against a bar of 3.5% and 19% for predicting no change", "least_change_taken_as_resolved": "7%"}, "dielectric constant κ": {"bar": "missed, with an error in a change of 37% (45% among films), against a bar of 15% and 90% for predicting no change", "least_change_taken_as_resolved": "57%"}, "Tauc gap": {"bar": "missed, with an error in a change of 23%, against a bar of 9% and 39% for predicting no change", "least_change_taken_as_resolved": "26%"}, "mean bond length": {"bar": "missed, with an error in a change of 2.7% among films, against a bar of 2% and 22% for predicting no change", "least_change_taken_as_resolved": "4%"}, "mean coordination number": {"bar": "missed, with an error in a change of 13% (15% among films), against a bar of 10% and 69% for predicting no change", "least_change_taken_as_resolved": "17%"}}}, "atoms_in_the_cell": {"Al": 26, "B": 18, "N": 14, "O": 45}, "density_g_per_cm3": 2.754, "youngs_modulus_gpa": 148.448, "mean_coordination": 3.818, "mean_bond_length_angstrom": 1.692, "formation_energy_ev_per_atom": -2.488, "bulk_modulus_gpa": 117.845, "shear_modulus_gpa": 57.535, "failures": [], "structure_from_the_learned_potential": {"cubic_cell_side_angstrom": 10.297, "positions_angstrom": {"Al": [[7.447, 2.376, 5.407], [5.93, 4.897, 5.748], [6.462, 7.959, 9.587], [3.118, 6.377, 3.051], [0.494, 1.111, 5.326], [10.082, 8.662, 5.07], [2.167, 6.417, 5.626], [4.451, 9.992, 0.048], [4.787, 1.23, 2.326], [6.348, 6.228, 2.902], [6.962, 5.104, 0.192], [5.876, 2.716, 10.119], [8.339, 3.933, 2.874], [5.126, 1.326, 7.259], [2.458, 3.142, 6.793], [7.422, 3.637, 8.183], [3.993, 4.301, 1.495], [9.418, 6.655, 9.67], [5.697, 10.289, 4.623], [0.172, 0.798, 9.308], [0.088, 10.055, 2.251], [1.468, 8.802, 0.233], [7.039, 9.579, 1.648], [2.201, 2.433, 9.81], [8.179, 0.271, 6.837], [1.471, 5.785, 0.145]], "B": [[5.536, 5.92, 8.187], [8.023, 6.756, 5.058], [3.291, 1.567, 4.926], [8.796, 7.759, 7.087], [2.958, 10.276, 8.249], [1.439, 2.305, 3.138], [4.162, 7.996, 4.445], [9.776, 2.662, 6.936], [2.953, 9.206, 2.396], [5.659, 3.363, 3.693], [7.907, 10.191, 9.362], [3.641, 7.196, 9.276], [1.596, 9.061, 6.636], [10.224, 2.437, 1.203], [2.605, 5.058, 8.148], [0.726, 4.687, 3.609], [8.262, 8.121, 3.067], [9.971, 3.692, 9.301]], "N": [[1.219, 7.895, 5.917], [9.275, 3.355, 8.046], [3.621, 1.876, 6.295], [2.029, 0.726, 9.027], [10.205, 4.99, 9.82], [7.054, 3.038, 3.785], [0.305, 2.522, 10.09], [3.475, 8.211, 3.205], [2.668, 6.14, 9.026], [5.03, 7.027, 8.975], [9.088, 1.742, 5.984], [8.843, 7.548, 4.195], [6.515, 0.799, 6.076], [1.975, 1.717, 4.301]], "O": [[7.09, 3.771, 6.431], [2.616, 3.668, 8.517], [6.717, 5.295, 8.598], [2.338, 5.019, 6.748], [5.754, 8.92, 0.573], [4.941, 3.994, 4.66], [0.735, 1.555, 2.117], [3.184, 8.399, 9.998], [3.051, 2.953, 0.86], [7.716, 6.842, 10.262], [7.397, 5.172, 1.97], [4.348, 0.18, 8.534], [9.697, 4.693, 3.788], [9.366, 7.671, 8.271], [4.978, 5.525, 7.037], [8.773, 8.972, 6.368], [0.134, 9.968, 0.353], [2.725, 9.211, 7.414], [3.603, 10.237, 1.709], [7.501, 3.45, 10.039], [8.25, 6.682, 6.413], [1.617, 5.702, 4.046], [3.775, 6.721, 4.921], [5.108, 8.72, 5.05], [0.557, 7.325, 0.247], [5.267, 4.361, 0.271], [9.167, 2.929, 1.761], [2.564, 5.589, 1.515], [1.616, 9.065, 2.021], [4.279, 0.995, 4.121], [6.959, 7.868, 2.63], [8.873, 0.51, 8.518], [5.24, 1.274, 0.564], [6.231, 0.211, 2.916], [4.728, 5.716, 2.57], [0.836, 2.59, 6.598], [5.948, 2.424, 8.372], [8.771, 9.143, 2.274], [7.816, 0.226, 0.341], [10.292, 10.119, 4.061], [6.876, 6.048, 4.633], [7.144, 9.306, 8.635], [1.369, 3.656, 2.946], [0.781, 10.164, 6.528], [4.905, 3.014, 2.558]]}}, "structure_relaxed_by_dft": {"cubic_cell_side_angstrom": 10.3, "positions_angstrom": {"Al": [[7.439, 2.382, 5.41], [5.926, 4.913, 5.755], [6.465, 7.973, 9.584], [3.119, 6.373, 3.055], [0.487, 1.118, 5.318], [10.087, 8.683, 5.075], [2.169, 6.411, 5.622], [4.453, 10.005, 0.047], [4.799, 1.23, 2.333], [6.353, 6.232, 2.908], [6.966, 5.111, 0.194], [5.889, 2.719, 10.125], [8.336, 3.932, 2.876], [5.124, 1.325, 7.269], [2.452, 3.151, 6.789], [7.425, 3.648, 8.182], [3.998, 4.305, 1.495], [9.418, 6.661, 9.692], [5.702, 10.295, 4.626], [0.183, 0.798, 9.314], [0.09, 10.06, 2.247], [1.468, 8.768, 0.275], [7.047, 9.571, 1.655], [2.196, 2.45, 9.805], [8.169, 0.264, 6.85], [1.468, 5.764, 0.15]], "B": [[5.536, 5.927, 8.201], [8.047, 6.749, 5.058], [3.288, 1.561, 4.934], [8.818, 7.755, 7.098], [2.949, 10.3, 8.236], [1.45, 2.289, 3.13], [4.173, 7.998, 4.449], [9.773, 2.671, 6.921], [2.967, 9.214, 2.41], [5.65, 3.366, 3.7], [7.921, 10.195, 9.368], [3.635, 7.206, 9.277], [1.598, 9.056, 6.627], [10.222, 2.434, 1.201], [2.608, 5.07, 8.147], [0.719, 4.682, 3.615], [8.285, 8.108, 3.057], [9.965, 3.694, 9.3]], "N": [[1.213, 7.888, 5.922], [9.28, 3.356, 8.04], [3.612, 1.864, 6.308], [2.024, 0.771, 8.986], [10.199, 4.993, 9.815], [7.044, 3.038, 3.781], [0.292, 2.526, 10.094], [3.487, 8.207, 3.205], [2.665, 6.15, 9.028], [5.03, 7.035, 8.985], [9.079, 1.739, 5.983], [8.863, 7.542, 4.191], [6.517, 0.807, 6.083], [1.983, 1.693, 4.291]], "O": [[7.089, 3.781, 6.431], [2.6, 3.678, 8.518], [6.729, 5.305, 8.605], [2.338, 5.022, 6.742], [5.76, 8.93, 0.57], [4.938, 4.002, 4.672], [0.732, 1.544, 2.107], [3.174, 8.414, 10.011], [3.035, 2.971, 0.859], [7.713, 6.855, 10.273], [7.401, 5.174, 1.973], [4.348, 0.189, 8.545], [9.689, 4.691, 3.793], [9.377, 7.673, 8.29], [4.969, 5.513, 7.059], [8.776, 8.974, 6.373], [0.16, 9.96, 0.343], [2.725, 9.219, 7.412], [3.613, 10.245, 1.713], [7.514, 3.458, 10.039], [8.291, 6.671, 6.412], [1.618, 5.698, 4.043], [3.778, 6.718, 4.923], [5.119, 8.725, 5.059], [0.554, 7.302, 0.275], [5.277, 4.364, 0.273], [9.17, 2.92, 1.78], [2.567, 5.585, 1.519], [1.618, 9.074, 2.05], [4.293, 0.998, 4.123], [6.971, 7.866, 2.626], [8.889, 0.511, 8.522], [5.258, 1.28, 0.57], [6.242, 0.207, 2.921], [4.734, 5.715, 2.574], [0.831, 2.611, 6.555], [5.957, 2.429, 8.375], [8.789, 9.134, 2.261], [7.827, 0.216, 0.348], [10.273, 10.135, 4.056], [6.877, 6.057, 4.644], [7.147, 9.32, 8.627], [1.362, 3.642, 2.965], [0.779, 10.158, 6.497], [4.887, 3.016, 2.565]]}}, "run_times": ["melt and quench on the learned potential PET-MAD-S 1.6 (with VASP's single points, to correct its pressure), 6 runs (96 to 103 atoms): 4,920 to 7,022 s each on 4 vCPUs (AMD EPYC).", "r²SCAN+rVV10 relaxation in VASP, 6 runs (96 to 103 atoms): 177 to 453 s each on 16 vCPUs (AMD EPYC, Intel Xeon).", "r²SCAN response to a field in VASP, 4 runs (96 to 98 atoms): 392 to 632 s each on 16 vCPUs (AMD EPYC, Intel Xeon).", "r²SCAN+rVV10 force constants in VASP, 4 runs (96 to 98 atoms): 321 to 579 s each on 16 vCPUs (AMD EPYC).", "r²SCAN+rVV10 elastic constants in VASP, 6 runs (96 to 103 atoms): 442 to 840 s each on 16 vCPUs (AMD EPYC, Intel Xeon).", "HSE06 levels in VASP, 4 runs (96 to 98 atoms): 77 to 129 s each on 16 vCPUs (AMD EPYC, Intel Xeon).", "r²SCAN optical spectrum in VASP, 4 runs (96 to 98 atoms): 283 to 598 s each on 16 vCPUs (AMD EPYC, Intel Xeon)."]}